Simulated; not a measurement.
{"material": "amorphous Sr₀.₇Dy₀.₃O₁.₁₅ on 4H-SiC", "family": "amorphous insulators on GaN and silicon carbide", "design": {"channel": "4H-SiC", "host": "Sr", "guest": "Dy", "share": 0.3, "nitrogen": 0}, "what": "one periodic stack of amorphous Sr₀.₇Dy₀.₃O₁.₁₅ and 4H-SiC(0001), with two interfaces", "formula": "Dy12Sr28C120H24O58Si120", "method": "Quenched from the melt with the learned potential PET-MAD, and partly relaxed in r²SCAN (our DFT code) with the channel's inner planes held. The barriers use this stack's line-up, HSE06 edges for the channel, and dielectric-dependent PBE0 edges for the vibrating glass. The channel is two mirrored halves, whose backs are capped with hydrogen and face each other across a gap.", "check_against_measurements": {"summary": "Barriers for holes were compared with 18 photoemission values from three groups, mostly of simple oxides on GaN. A change of insulator within one group's values was 0.63 eV off, against 1.03 eV for predicting no change, but among the metal oxides alone it was hardly better than predicting no change. Barriers for electrons failed the same check (1.6 eV off, no better than no change), and oxynitrides, the interface's own dipole and the other properties are unchecked.", "properties": {"barrier for holes": {"bar": "missed, with an error in a change of 0.63 eV, where 0.5 was allowed and predicting no change gives 1.03", "least_change_taken_as_resolved": "0.65 eV"}}, "failed": {"barrier for electrons": "an error in a change of 1.63 eV, against a bar of 0.50 and 1.60 for predicting no change"}}, "known_limit": "Against 12 measured cases on GaN and SiC, ten of this method's conduction edges were within about 0.8 eV, as often high as low. MgO's was about 3 eV too low, and that of an oxide of Al and Ti 1.5 eV too high. So a change in the barrier for electrons between insulators was no better than predicting none. Where our DFT code holds a lanthanide's 4f shell in the core, it uses pslibrary's PAW files with an added f projector. That projector was set by agreement with VASP, so a repeat in VASP isn't wholly independent.", "caveats": ["The learned potential treated Dy as Y. DFT has Dy with its 4f shell in the core, so the edges leave out any 4f levels.", "By our own rule, a cell is partly crystallised if its cations' strongest Bragg peak is over half a perfect crystal's. Glassy ones have 0.15 to 0.4 of it, and some lie between.", "The hybrid's gaps of these glasses can miss those of real films by about 2 eV either way. Silica's is 9.9 eV against a measured 8.9 (Afanas'ev and Stesmans, 2000), and MgO's barriers on GaN are 2.3 eV for holes and 0.1 for electrons, against a measured 1.2 and 2.8 (Supardan and colleagues, 2019)."], "quench_ps": 13.8, "partly_crystallised": false, "strongest_bragg_peak_of_the_cations": 0.357, "barriers_ev": {"electrons": -1.046, "holes": 2.365}, "r2scan_gap_at_one_k_point_ev": 1.17, "largest_force_left_ev_angstrom": 0.265, "structure_from_learned_potential": {"lattice_angstrom": [[9.228, 5.328, 0.0], [-9.228, 5.328, 0.0], [0.0, 0.0, 48.894]], "sites_fractional": [["Si", 0.0022, 0.5014, 0.5518], ["Si", 0.1623, 0.829, 0.5613], ["Si", 0.9959, 0.0069, 0.5613], ["Si", 0.1702, 0.3378, 0.5614], ["Si", 0.3344, 0.6678, 0.5596], ["Si", 0.3282, 0.1634, 0.5619], ["Si", 0.5025, 0.5027, 0.562], ["Si", 0.6673, 0.8387, 0.5595], ["Si", 0.4938, 0.9997, 0.5618], ["Si", 0.6646, 0.3319, 0.5631], ["Si", 0.8348, 0.6726, 0.5619], ["Si", 0.8338, 0.1726, 0.5618], ["C", 0.1684, 0.6685, 0.5462], ["C", 0.328, 0.9972, 0.5479], ["C", 0.1657, 0.1701, 0.548], ["C", 0.3363, 0.5018, 0.5477], ["C", 0.4981, 0.8354, 0.5473], ["C", 0.4996, 0.3337, 0.5491], ["C", 0.6677, 0.6683, 0.548], ["C", 0.8322, 0.0064, 0.5471], ["C", 0.6646, 0.1678, 0.5487], ["C", 0.833, 0.5019, 0.5487], ["C", 0.9991, 0.837, 0.5485], ["C", 0.0021, 0.3341, 0.5471], ["Si", 0.1679, 0.668, 0.5078], ["Si", 0.3322, 0.9997, 0.5095], ["Si", 0.1668, 0.1672, 0.5095], ["Si", 0.3346, 0.4999, 0.5092], ["Si", 0.4999, 0.8341, 0.5091], ["Si", 0.4996, 0.3329, 0.51], ["Si", 0.6668, 0.6669, 0.5094], ["Si", 0.8331, 0.0013, 0.5091], ["Si", 0.6655, 0.1662, 0.5098], ["Si", 0.8321, 0.5001, 0.5087], ["Si", 0.9998, 0.8348, 0.5096], ["Si", 0.0003, 0.3321, 0.5082], ["C", 0.1667, 0.5, 0.4962], ["C", 0.3333, 0.8333, 0.4962], ["C", 0.1667, 1.0, 0.4962], ["C", 0.3333, 0.3333, 0.4962], ["C", 0.5, 0.6667, 0.4962], ["C", 0.5, 0.1667, 0.4962], ["C", 0.6667, 0.5, 0.4962], ["C", 0.8333, 0.8333, 0.4962], ["C", 0.6667, 1.0, 0.4962], ["C", 0.8333, 0.3333, 0.4962], ["C", 0.0, 0.6667, 0.4962], ["C", 0.0, 0.1667, 0.4962], ["Si", 0.1667, 0.5, 0.4575], ["Si", 0.3333, 0.8333, 0.4575], ["Si", 0.1667, 1.0, 0.4575], ["Si", 0.3333, 0.3333, 0.4575], ["Si", 0.5, 0.6667, 0.4575], ["Si", 0.5, 0.1667, 0.4575], ["Si", 0.6667, 0.5, 0.4575], ["Si", 0.8333, 0.8333, 0.4575], ["Si", 0.6667, 1.0, 0.4575], ["Si", 0.8333, 0.3333, 0.4575], ["Si", 0.0, 0.6667, 0.4575], ["Si", 0.0, 0.1667, 0.4575], ["C", 0.1667, 0.6667, 0.4446], ["C", 0.3333, 0.0, 0.4446], ["C", 0.1667, 0.1667, 0.4446], ["C", 0.3333, 0.5, 0.4446], ["C", 0.5, 0.8333, 0.4446], ["C", 0.5, 0.3333, 0.4446], ["C", 0.6667, 0.6667, 0.4446], ["C", 0.8333, 0.0, 0.4446], ["C", 0.6667, 0.1667, 0.4446], ["C", 0.8333, 0.5, 0.4446], ["C", 0.0, 0.8333, 0.4446], ["C", 0.0, 0.3333, 0.4446], ["Si", 0.1667, 0.6667, 0.406], ["Si", 0.3333, 0.0, 0.406], ["Si", 0.1667, 0.1667, 0.406], ["Si", 0.3333, 0.5, 0.406], ["Si", 0.5, 0.8333, 0.406], ["Si", 0.5, 0.3333, 0.406], ["Si", 0.6667, 0.6667, 0.406], ["Si", 0.8333, 0.0, 0.406], ["Si", 0.6667, 0.1667, 0.406], ["Si", 0.8333, 0.5, 0.406], ["Si", 0.0, 0.8333, 0.406], ["Si", 0.0, 0.3333, 0.406], ["C", 1.0, 0.5, 0.3932], ["C", 0.1667, 0.8333, 0.3932], ["C", 0.0, 0.0, 0.3932], ["C", 0.1667, 0.3333, 0.3932], ["C", 0.3333, 0.6667, 0.3932], ["C", 0.3333, 0.1667, 0.3932], ["C", 0.5, 0.5, 0.3932], ["C", 0.6667, 0.8333, 0.3932], ["C", 0.5, 1.0, 0.3932], ["C", 0.6667, 0.3333, 0.3932], ["C", 0.8333, 0.6667, 0.3932], ["C", 0.8333, 0.1667, 0.3932], ["Si", 1.0, 0.5, 0.3545], ["Si", 0.1667, 0.8333, 0.3545], ["Si", 0.0, 0.0, 0.3545], ["Si", 0.1667, 0.3333, 0.3545], ["Si", 0.3333, 0.6667, 0.3545], ["Si", 0.3333, 0.1667, 0.3545], ["Si", 0.5, 0.5, 0.3545], ["Si", 0.6667, 0.8333, 0.3545], ["Si", 0.5, 1.0, 0.3545], ["Si", 0.6667, 0.3333, 0.3545], ["Si", 0.8333, 0.6667, 0.3545], ["Si", 0.8333, 0.1667, 0.3545], ["C", 0.1667, 0.6667, 0.3416], ["C", 0.3333, 0.0, 0.3416], ["C", 0.1667, 0.1667, 0.3416], ["C", 0.3333, 0.5, 0.3416], ["C", 0.5, 0.8333, 0.3416], ["C", 0.5, 0.3333, 0.3416], ["C", 0.6667, 0.6667, 0.3416], ["C", 0.8333, 0.0, 0.3416], ["C", 0.6667, 0.1667, 0.3416], ["C", 0.8333, 0.5, 0.3416], ["C", 0.0, 0.8333, 0.3416], ["C", 0.0, 0.3333, 0.3416], ["H", 0.1667, 0.6667, 0.3197], ["H", 0.3333, 0.0, 0.3197], ["H", 0.1667, 0.1667, 0.3197], ["H", 0.3333, 0.5, 0.3197], ["H", 0.5, 0.8333, 0.3197], ["H", 0.5, 0.3333, 0.3197], ["H", 0.6667, 0.6667, 0.3197], ["H", 0.8333, 0.0, 0.3197], ["H", 0.6667, 0.1667, 0.3197], ["H", 0.8333, 0.5, 0.3197], ["H", 0.0, 0.8333, 0.3197], ["H", 0.0, 0.3333, 0.3197], ["Si", 0.0041, 0.5082, 0.9983], ["Si", 0.1622, 0.8335, 0.999], ["Si", 0.9964, 0.0004, 0.9977], ["Si", 0.1682, 0.3335, 0.9973], ["Si", 0.3343, 0.6665, 0.9996], ["Si", 0.3383, 0.1665, 0.9985], ["Si", 0.4978, 0.4951, 0.999], ["Si", 0.6644, 0.8345, 0.0], ["Si", 0.5002, 0.0012, 0.9979], ["Si", 0.6708, 0.3439, 0.9989], ["Si", 0.8319, 0.6688, 0.0122], ["Si", 0.8321, 0.1714, 0.9979], ["C", 0.1683, 0.67, 0.0125], ["C", 0.3319, 0.9979, 0.0121], ["C", 0.1666, 0.1653, 0.0111], ["C", 0.3336, 0.4992, 0.0123], ["C", 0.4999, 0.8351, 0.0128], ["C", 0.5015, 0.3343, 0.013], ["C", 0.6628, 0.6661, 0.0135], ["C", 0.8321, 0.0025, 0.0119], ["C", 0.666, 0.1714, 0.0115], ["C", 0.8373, 0.5036, 0.0142], ["C", 0.9991, 0.8372, 0.0137], ["C", 0.0012, 0.3374, 0.0112], ["Si", 0.1676, 0.6672, 0.051], ["Si", 0.3337, 0.9995, 0.0507], ["Si", 0.1666, 0.1668, 0.0503], ["Si", 0.3326, 0.4989, 0.0508], ["Si", 0.4998, 0.8344, 0.0511], ["Si", 0.4994, 0.3326, 0.0511], ["Si", 0.6642, 0.6663, 0.0526], ["Si", 0.8334, 0.0016, 0.0507], ["Si", 0.6659, 0.1671, 0.0505], ["Si", 0.8342, 0.4987, 0.0527], ["Si", 0.0018, 0.836, 0.0526], ["Si", 0.0008, 0.3342, 0.0503], ["C", 0.1667, 0.5, 0.0643], ["C", 0.3333, 0.8333, 0.0643], ["C", 0.1667, 1.0, 0.0643], ["C", 0.3333, 0.3333, 0.0643], ["C", 0.5, 0.6667, 0.0643], ["C", 0.5, 0.1667, 0.0643], ["C", 0.6667, 0.5, 0.0643], ["C", 0.8333, 0.8333, 0.0643], ["C", 0.6667, 1.0, 0.0643], ["C", 0.8333, 0.3333, 0.0643], ["C", 0.0, 0.6667, 0.0643], ["C", 0.0, 0.1667, 0.0643], ["Si", 0.1667, 0.5, 0.103], ["Si", 0.3333, 0.8333, 0.103], ["Si", 0.1667, 1.0, 0.103], ["Si", 0.3333, 0.3333, 0.103], ["Si", 0.5, 0.6667, 0.103], ["Si", 0.5, 0.1667, 0.103], ["Si", 0.6667, 0.5, 0.103], ["Si", 0.8333, 0.8333, 0.103], ["Si", 0.6667, 1.0, 0.103], ["Si", 0.8333, 0.3333, 0.103], ["Si", 0.0, 0.6667, 0.103], ["Si", 0.0, 0.1667, 0.103], ["C", 0.1667, 0.6667, 0.1159], ["C", 0.3333, 0.0, 0.1159], ["C", 0.1667, 0.1667, 0.1159], ["C", 0.3333, 0.5, 0.1159], ["C", 0.5, 0.8333, 0.1159], ["C", 0.5, 0.3333, 0.1159], ["C", 0.6667, 0.6667, 0.1159], ["C", 0.8333, 0.0, 0.1159], ["C", 0.6667, 0.1667, 0.1159], ["C", 0.8333, 0.5, 0.1159], ["C", 0.0, 0.8333, 0.1159], ["C", 0.0, 0.3333, 0.1159], ["Si", 0.1667, 0.6667, 0.1545], ["Si", 0.3333, 0.0, 0.1545], ["Si", 0.1667, 0.1667, 0.1545], ["Si", 0.3333, 0.5, 0.1545], ["Si", 0.5, 0.8333, 0.1545], ["Si", 0.5, 0.3333, 0.1545], ["Si", 0.6667, 0.6667, 0.1545], ["Si", 0.8333, 0.0, 0.1545], ["Si", 0.6667, 0.1667, 0.1545], ["Si", 0.8333, 0.5, 0.1545], ["Si", 0.0, 0.8333, 0.1545], ["Si", 0.0, 0.3333, 0.1545], ["C", 1.0, 0.5, 0.1673], ["C", 0.1667, 0.8333, 0.1673], ["C", 0.0, 0.0, 0.1673], ["C", 0.1667, 0.3333, 0.1673], ["C", 0.3333, 0.6667, 0.1673], ["C", 0.3333, 0.1667, 0.1673], ["C", 0.5, 0.5, 0.1673], ["C", 0.6667, 0.8333, 0.1673], ["C", 0.5, 1.0, 0.1673], ["C", 0.6667, 0.3333, 0.1673], ["C", 0.8333, 0.6667, 0.1673], ["C", 0.8333, 0.1667, 0.1673], ["Si", 1.0, 0.5, 0.206], ["Si", 0.1667, 0.8333, 0.206], ["Si", 0.0, 0.0, 0.206], ["Si", 0.1667, 0.3333, 0.206], ["Si", 0.3333, 0.6667, 0.206], ["Si", 0.3333, 0.1667, 0.206], ["Si", 0.5, 0.5, 0.206], ["Si", 0.6667, 0.8333, 0.206], ["Si", 0.5, 1.0, 0.206], ["Si", 0.6667, 0.3333, 0.206], ["Si", 0.8333, 0.6667, 0.206], ["Si", 0.8333, 0.1667, 0.206], ["C", 0.1667, 0.6667, 0.2189], ["C", 0.3333, 0.0, 0.2189], ["C", 0.1667, 0.1667, 0.2189], ["C", 0.3333, 0.5, 0.2189], ["C", 0.5, 0.8333, 0.2189], ["C", 0.5, 0.3333, 0.2189], ["C", 0.6667, 0.6667, 0.2189], ["C", 0.8333, 0.0, 0.2189], ["C", 0.6667, 0.1667, 0.2189], ["C", 0.8333, 0.5, 0.2189], ["C", 0.0, 0.8333, 0.2189], ["C", 0.0, 0.3333, 0.2189], ["H", 0.1667, 0.6667, 0.2408], ["H", 0.3333, 0.0, 0.2408], ["H", 0.1667, 0.1667, 0.2408], ["H", 0.3333, 0.5, 0.2408], ["H", 0.5, 0.8333, 0.2408], ["H", 0.5, 0.3333, 0.2408], ["H", 0.6667, 0.6667, 0.2408], ["H", 0.8333, 0.0, 0.2408], ["H", 0.6667, 0.1667, 0.2408], ["H", 0.8333, 0.5, 0.2408], ["H", 0.0, 0.8333, 0.2408], ["H", 0.0, 0.3333, 0.2408], ["Sr", 0.9147, 0.5074, 0.6156], ["O", 0.1383, 0.5606, 0.7878], ["O", 0.8066, 0.9025, 0.8446], ["O", 0.5827, 0.2546, 0.8402], ["Sr", 0.1938, 0.1536, 0.9336], ["Sr", 0.1173, 0.9552, 0.6217], ["O", 0.2174, 0.9021, 0.6638], ["O", 0.2676, 0.1371, 0.7242], ["Dy", 0.9606, 0.0244, 0.8029], ["Sr", 0.6668, 0.0178, 0.6223], ["O", 0.5106, 0.5012, 0.9662], ["Sr", 0.3076, 0.6696, 0.7504], ["Dy", 0.8222, 0.9658, 0.6871], ["O", 0.5214, 0.7495, 0.6408], ["O", 0.6717, 0.8451, 0.5921], ["O", 0.5001, 0.9972, 0.9645], ["O", 0.4006, 0.7218, 0.9068], ["O", 0.7276, 0.2448, 0.7379], ["Sr", 0.3822, 0.3089, 0.8542], ["Sr", 0.459, 0.6119, 0.6846], ["Dy", 0.0925, 0.9365, 0.746], ["Sr", 0.3023, 0.8221, 0.9389], ["O", 0.6976, 0.3877, 0.9669], ["O", 0.1001, 0.4671, 0.7226], ["Sr", 0.0022, 0.3555, 0.9362], ["Dy", 0.0433, 0.3594, 0.8105], ["O", 0.1498, 0.7709, 0.7399], ["Sr", 0.5899, 0.8628, 0.817], ["O", 0.6779, 0.3442, 0.5961], ["O", 0.0116, 0.1704, 0.9082], ["O", 0.4805, 0.9196, 0.7784], ["O", 0.8365, 0.6677, 0.5953], ["Sr", 0.561, 0.2105, 0.9361], ["Sr", 0.2418, 0.8213, 0.8015], ["O", 0.3805, 0.1719, 0.8957], ["Dy", 0.6971, 0.7105, 0.8723], ["O", 0.2299, 0.565, 0.6549], ["Sr", 0.327, 0.8165, 0.6287], ["Sr", 0.6362, 0.2229, 0.7936], ["Dy", 0.8206, 0.6515, 0.6811], ["O", 0.75, 0.8384, 0.7837], ["O", 0.7997, 0.5955, 0.8582], ["Sr", 0.4838, 0.3055, 0.6276], ["O", 0.1475, 0.7934, 0.5939], ["O", 0.2421, 0.2094, 0.6502], ["O", 0.3178, 0.1522, 0.5945], ["Sr", 0.8792, 0.317, 0.6939], ["O", 0.487, 0.5774, 0.8528], ["O", 0.3387, 0.6656, 0.9663], ["O", 0.1701, 0.3311, 0.9642], ["O", 0.8709, 0.8612, 0.6526], ["Sr", 0.0194, 0.1946, 0.6301], ["Sr", 0.9235, 0.5129, 0.751], ["O", 0.983, 0.9794, 0.9647], ["O", 0.3992, 0.4855, 0.7326], ["Sr", 0.8084, 0.9887, 0.9348], ["O", 0.0409, 0.1359, 0.7634], ["O", 0.1221, 0.2239, 0.829], ["O", 0.6562, 0.8144, 0.9672], ["O", 0.1713, 0.3546, 0.5945], ["O", 0.9202, 0.5385, 0.6647], ["Dy", 0.1653, 0.2985, 0.7314], ["Sr", 0.4855, 0.0505, 0.8724], ["O", 0.5063, 0.5107, 0.596], ["O", 0.3783, 0.8435, 0.8418], ["Sr", 0.6548, 0.6587, 0.7471], ["Dy", 0.3336, 0.524, 0.6216], ["Sr", 0.7148, 0.0219, 0.7532], ["O", 0.36, 0.169, 0.966], ["O", 0.7451, 0.5369, 0.7179], ["Dy", 0.7849, 0.3884, 0.8626], ["Dy", 0.1701, 0.0596, 0.6842], ["O", 0.0484, 0.8803, 0.7917], ["Sr", 0.8103, 0.6691, 0.8101], ["O", 0.9963, 0.4187, 0.8497], ["O", 0.997, 0.528, 0.9656], ["Sr", 0.1474, 0.6794, 0.6895], ["Sr", 0.9227, 0.154, 0.866], ["O", 0.027, 0.1643, 0.6978], ["O", 0.8288, 0.1649, 0.8035], ["O", 0.4809, 0.9944, 0.5946], ["Sr", 0.5418, 0.317, 0.7326], ["O", 0.9605, 0.8685, 0.7078], ["O", 0.7315, 0.2234, 0.8932], ["Sr", 0.8599, 0.6576, 0.9517], ["O", 0.8287, 0.1733, 0.9648], ["O", 0.6359, 0.8273, 0.7137], ["Dy", 0.5012, 0.6514, 0.939], ["O", 0.7141, 0.7216, 0.9164], ["O", 0.8002, 0.1237, 0.6621], ["Dy", 0.6954, 0.715, 0.6232], ["O", 0.3193, 0.6614, 0.5925], ["O", 0.1295, 0.8253, 0.9665], ["O", 0.7042, 0.471, 0.7785], ["O", 0.6141, 0.5443, 0.6566], ["Sr", 0.293, 0.623, 0.8649], ["O", 0.9855, 0.0182, 0.5939], ["O", 0.8514, 0.1998, 0.5945]]}, "structure_after_r2scan": {"lattice_angstrom": [[9.228, 5.328, 0.0], [-9.228, 5.328, 0.0], [0.0, 0.0, 48.894]], "sites_fractional": [["Si", 0.003, 0.5012, 0.5508], ["Si", 0.1664, 0.8302, 0.5609], ["Si", 0.9956, 0.0073, 0.5625], ["Si", 0.1708, 0.3361, 0.5614], ["Si", 0.3344, 0.6677, 0.5592], ["Si", 0.3257, 0.1588, 0.5617], ["Si", 0.5028, 0.4985, 0.5615], ["Si", 0.6669, 0.8322, 0.5598], ["Si", 0.4994, 0.0013, 0.5618], ["Si", 0.6632, 0.3299, 0.5623], ["Si", 0.8381, 0.6706, 0.562], ["Si", 0.8361, 0.1755, 0.5619], ["C", 0.1687, 0.6678, 0.5459], ["C", 0.3321, 0.9969, 0.5478], ["C", 0.1647, 0.1682, 0.5482], ["C", 0.337, 0.5012, 0.548], ["C", 0.5003, 0.8346, 0.5477], ["C", 0.4975, 0.33, 0.5489], ["C", 0.6692, 0.6646, 0.548], ["C", 0.8312, 0.0045, 0.5481], ["C", 0.667, 0.1681, 0.5484], ["C", 0.8334, 0.5001, 0.5485], ["C", 0.0013, 0.838, 0.5491], ["C", 0.0039, 0.3345, 0.5471], ["Si", 0.168, 0.668, 0.5075], ["Si", 0.333, 0.9997, 0.5095], ["Si", 0.1665, 0.1668, 0.5097], ["Si", 0.3348, 0.4998, 0.5093], ["Si", 0.5005, 0.834, 0.5092], ["Si", 0.4989, 0.3319, 0.5099], ["Si", 0.6672, 0.6663, 0.5094], ["Si", 0.8326, 0.001, 0.5096], ["Si", 0.6658, 0.166, 0.5097], ["Si", 0.8321, 0.4998, 0.5084], ["Si", 0.0002, 0.8354, 0.5099], ["Si", 0.0007, 0.3321, 0.508], ["C", 0.1667, 0.5, 0.4962], ["C", 0.3333, 0.8333, 0.4962], ["C", 0.1667, 1.0, 0.4962], ["C", 0.3333, 0.3333, 0.4962], ["C", 0.5, 0.6667, 0.4962], ["C", 0.5, 0.1667, 0.4962], ["C", 0.6667, 0.5, 0.4962], ["C", 0.8333, 0.8333, 0.4962], ["C", 0.6667, 1.0, 0.4962], ["C", 0.8333, 0.3333, 0.4962], ["C", 0.0, 0.6667, 0.4962], ["C", 0.0, 0.1667, 0.4962], ["Si", 0.1667, 0.5, 0.4575], ["Si", 0.3333, 0.8333, 0.4575], ["Si", 0.1667, 1.0, 0.4575], ["Si", 0.3333, 0.3333, 0.4575], ["Si", 0.5, 0.6667, 0.4575], ["Si", 0.5, 0.1667, 0.4575], ["Si", 0.6667, 0.5, 0.4575], ["Si", 0.8333, 0.8333, 0.4575], ["Si", 0.6667, 1.0, 0.4575], ["Si", 0.8333, 0.3333, 0.4575], ["Si", 0.0, 0.6667, 0.4575], ["Si", 0.0, 0.1667, 0.4575], ["C", 0.1667, 0.6667, 0.4446], ["C", 0.3333, 0.0, 0.4446], ["C", 0.1667, 0.1667, 0.4446], ["C", 0.3333, 0.5, 0.4446], ["C", 0.5, 0.8333, 0.4446], ["C", 0.5, 0.3333, 0.4446], ["C", 0.6667, 0.6667, 0.4446], ["C", 0.8333, 0.0, 0.4446], ["C", 0.6667, 0.1667, 0.4446], ["C", 0.8333, 0.5, 0.4446], ["C", 0.0, 0.8333, 0.4446], ["C", 0.0, 0.3333, 0.4446], ["Si", 0.1667, 0.6667, 0.406], ["Si", 0.3333, 0.0, 0.406], ["Si", 0.1667, 0.1667, 0.406], ["Si", 0.3333, 0.5, 0.406], ["Si", 0.5, 0.8333, 0.406], ["Si", 0.5, 0.3333, 0.406], ["Si", 0.6667, 0.6667, 0.406], ["Si", 0.8333, 0.0, 0.406], ["Si", 0.6667, 0.1667, 0.406], ["Si", 0.8333, 0.5, 0.406], ["Si", 0.0, 0.8333, 0.406], ["Si", 0.0, 0.3333, 0.406], ["C", 1.0, 0.5, 0.3932], ["C", 0.1667, 0.8333, 0.3932], ["C", 0.0, 0.0, 0.3932], ["C", 0.1667, 0.3333, 0.3932], ["C", 0.3333, 0.6667, 0.3932], ["C", 0.3333, 0.1667, 0.3932], ["C", 0.5, 0.5, 0.3932], ["C", 0.6667, 0.8333, 0.3932], ["C", 0.5, 1.0, 0.3932], ["C", 0.6667, 0.3333, 0.3932], ["C", 0.8333, 0.6667, 0.3932], ["C", 0.8333, 0.1667, 0.3932], ["Si", 1.0, 0.5, 0.3545], ["Si", 0.1667, 0.8333, 0.3545], ["Si", 0.0, 0.0, 0.3545], ["Si", 0.1667, 0.3333, 0.3545], ["Si", 0.3333, 0.6667, 0.3545], ["Si", 0.3333, 0.1667, 0.3545], ["Si", 0.5, 0.5, 0.3545], ["Si", 0.6667, 0.8333, 0.3545], ["Si", 0.5, 1.0, 0.3545], ["Si", 0.6667, 0.3333, 0.3545], ["Si", 0.8333, 0.6667, 0.3545], ["Si", 0.8333, 0.1667, 0.3545], ["C", 0.1667, 0.6667, 0.3416], ["C", 0.3333, 0.0, 0.3416], ["C", 0.1667, 0.1667, 0.3416], ["C", 0.3333, 0.5, 0.3416], ["C", 0.5, 0.8333, 0.3416], ["C", 0.5, 0.3333, 0.3416], ["C", 0.6667, 0.6667, 0.3416], ["C", 0.8333, 0.0, 0.3416], ["C", 0.6667, 0.1667, 0.3416], ["C", 0.8333, 0.5, 0.3416], ["C", 0.0, 0.8333, 0.3416], ["C", 0.0, 0.3333, 0.3416], ["H", 0.1667, 0.6667, 0.3197], ["H", 0.3333, 0.0, 0.3197], ["H", 0.1667, 0.1667, 0.3197], ["H", 0.3333, 0.5, 0.3197], ["H", 0.5, 0.8333, 0.3197], ["H", 0.5, 0.3333, 0.3197], ["H", 0.6667, 0.6667, 0.3197], ["H", 0.8333, 0.0, 0.3197], ["H", 0.6667, 0.1667, 0.3197], ["H", 0.8333, 0.5, 0.3197], ["H", 0.0, 0.8333, 0.3197], ["H", 0.0, 0.3333, 0.3197], ["Si", 0.0036, 0.5078, 0.998], ["Si", 0.161, 0.8347, 0.9995], ["Si", 0.9936, 0.9987, 0.9984], ["Si", 0.1695, 0.3312, 0.9978], ["Si", 0.3326, 0.6645, 0.9999], ["Si", 0.3393, 0.1665, 0.999], ["Si", 0.4996, 0.4958, 0.9995], ["Si", 0.6636, 0.8339, 0.0002], ["Si", 0.4967, 0.9962, 0.9985], ["Si", 0.6679, 0.3394, 0.999], ["Si", 0.8329, 0.6691, 0.0121], ["Si", 0.8307, 0.1696, 0.998], ["C", 0.1674, 0.6696, 0.0123], ["C", 0.3316, 0.9975, 0.0125], ["C", 0.1664, 0.1634, 0.0113], ["C", 0.3337, 0.4982, 0.0123], ["C", 0.4984, 0.8322, 0.0129], ["C", 0.5014, 0.3342, 0.0132], ["C", 0.664, 0.6667, 0.0135], ["C", 0.8305, 0.002, 0.0121], ["C", 0.6643, 0.1684, 0.0114], ["C", 0.8357, 0.5022, 0.0136], ["C", 0.9985, 0.8371, 0.0142], ["C", 0.0012, 0.3365, 0.0107], ["Si", 0.1675, 0.6671, 0.0509], ["Si", 0.3335, 0.9992, 0.0509], ["Si", 0.1664, 0.1662, 0.0504], ["Si", 0.3327, 0.4986, 0.0509], ["Si", 0.4996, 0.8339, 0.0512], ["Si", 0.4993, 0.3325, 0.0512], ["Si", 0.6645, 0.6665, 0.0527], ["Si", 0.8329, 0.0014, 0.0508], ["Si", 0.6654, 0.1664, 0.0504], ["Si", 0.8339, 0.4986, 0.0526], ["Si", 0.0016, 0.8358, 0.0528], ["Si", 0.0009, 0.3341, 0.0501], ["C", 0.1667, 0.5, 0.0643], ["C", 0.3333, 0.8333, 0.0643], ["C", 0.1667, 1.0, 0.0643], ["C", 0.3333, 0.3333, 0.0643], ["C", 0.5, 0.6667, 0.0643], ["C", 0.5, 0.1667, 0.0643], ["C", 0.6667, 0.5, 0.0643], ["C", 0.8333, 0.8333, 0.0643], ["C", 0.6667, 1.0, 0.0643], ["C", 0.8333, 0.3333, 0.0643], ["C", 0.0, 0.6667, 0.0643], ["C", 0.0, 0.1667, 0.0643], ["Si", 0.1667, 0.5, 0.103], ["Si", 0.3333, 0.8333, 0.103], ["Si", 0.1667, 1.0, 0.103], ["Si", 0.3333, 0.3333, 0.103], ["Si", 0.5, 0.6667, 0.103], ["Si", 0.5, 0.1667, 0.103], ["Si", 0.6667, 0.5, 0.103], ["Si", 0.8333, 0.8333, 0.103], ["Si", 0.6667, 1.0, 0.103], ["Si", 0.8333, 0.3333, 0.103], ["Si", 0.0, 0.6667, 0.103], ["Si", 0.0, 0.1667, 0.103], ["C", 0.1667, 0.6667, 0.1159], ["C", 0.3333, 0.0, 0.1159], ["C", 0.1667, 0.1667, 0.1159], ["C", 0.3333, 0.5, 0.1159], ["C", 0.5, 0.8333, 0.1159], ["C", 0.5, 0.3333, 0.1159], ["C", 0.6667, 0.6667, 0.1159], ["C", 0.8333, 0.0, 0.1159], ["C", 0.6667, 0.1667, 0.1159], ["C", 0.8333, 0.5, 0.1159], ["C", 0.0, 0.8333, 0.1159], ["C", 0.0, 0.3333, 0.1159], ["Si", 0.1667, 0.6667, 0.1545], ["Si", 0.3333, 0.0, 0.1545], ["Si", 0.1667, 0.1667, 0.1545], ["Si", 0.3333, 0.5, 0.1545], ["Si", 0.5, 0.8333, 0.1545], ["Si", 0.5, 0.3333, 0.1545], ["Si", 0.6667, 0.6667, 0.1545], ["Si", 0.8333, 0.0, 0.1545], ["Si", 0.6667, 0.1667, 0.1545], ["Si", 0.8333, 0.5, 0.1545], ["Si", 0.0, 0.8333, 0.1545], ["Si", 0.0, 0.3333, 0.1545], ["C", 1.0, 0.5, 0.1673], ["C", 0.1667, 0.8333, 0.1673], ["C", 0.0, 0.0, 0.1673], ["C", 0.1667, 0.3333, 0.1673], ["C", 0.3333, 0.6667, 0.1673], ["C", 0.3333, 0.1667, 0.1673], ["C", 0.5, 0.5, 0.1673], ["C", 0.6667, 0.8333, 0.1673], ["C", 0.5, 1.0, 0.1673], ["C", 0.6667, 0.3333, 0.1673], ["C", 0.8333, 0.6667, 0.1673], ["C", 0.8333, 0.1667, 0.1673], ["Si", 1.0, 0.5, 0.206], ["Si", 0.1667, 0.8333, 0.206], ["Si", 0.0, 0.0, 0.206], ["Si", 0.1667, 0.3333, 0.206], ["Si", 0.3333, 0.6667, 0.206], ["Si", 0.3333, 0.1667, 0.206], ["Si", 0.5, 0.5, 0.206], ["Si", 0.6667, 0.8333, 0.206], ["Si", 0.5, 1.0, 0.206], ["Si", 0.6667, 0.3333, 0.206], ["Si", 0.8333, 0.6667, 0.206], ["Si", 0.8333, 0.1667, 0.206], ["C", 0.1667, 0.6667, 0.2189], ["C", 0.3333, 0.0, 0.2189], ["C", 0.1667, 0.1667, 0.2189], ["C", 0.3333, 0.5, 0.2189], ["C", 0.5, 0.8333, 0.2189], ["C", 0.5, 0.3333, 0.2189], ["C", 0.6667, 0.6667, 0.2189], ["C", 0.8333, 0.0, 0.2189], ["C", 0.6667, 0.1667, 0.2189], ["C", 0.8333, 0.5, 0.2189], ["C", 0.0, 0.8333, 0.2189], ["C", 0.0, 0.3333, 0.2189], ["H", 0.1667, 0.6667, 0.2408], ["H", 0.3333, 0.0, 0.2408], ["H", 0.1667, 0.1667, 0.2408], ["H", 0.3333, 0.5, 0.2408], ["H", 0.5, 0.8333, 0.2408], ["H", 0.5, 0.3333, 0.2408], ["H", 0.6667, 0.6667, 0.2408], ["H", 0.8333, 0.0, 0.2408], ["H", 0.6667, 0.1667, 0.2408], ["H", 0.8333, 0.5, 0.2408], ["H", 0.0, 0.8333, 0.2408], ["H", 0.0, 0.3333, 0.2408], ["Sr", 0.9079, 0.4712, 0.6141], ["O", 0.119, 0.4941, 0.7882], ["O", 0.7862, 0.8315, 0.8447], ["O", 0.5539, 0.1763, 0.8407], ["Sr", 0.1824, 0.1203, 0.9363], ["Sr", 0.0897, 0.9223, 0.6214], ["O", 0.1959, 0.8431, 0.6634], ["O", 0.2554, 0.079, 0.7253], ["Dy", 0.9399, 0.9564, 0.8027], ["Sr", 0.6934, 0.0083, 0.6201], ["O", 0.5219, 0.5079, 0.9665], ["Sr", 0.2865, 0.6007, 0.7504], ["Dy", 0.813, 0.9176, 0.6865], ["O", 0.5194, 0.726, 0.6421], ["O", 0.6664, 0.8202, 0.5926], ["O", 0.4905, 0.9821, 0.9652], ["O", 0.3901, 0.7155, 0.9056], ["O", 0.7153, 0.1886, 0.7386], ["Sr", 0.3563, 0.233, 0.8581], ["Sr", 0.4503, 0.5608, 0.6842], ["Dy", 0.0799, 0.8774, 0.7461], ["Sr", 0.2856, 0.8102, 0.9395], ["O", 0.6925, 0.3752, 0.9666], ["O", 0.0845, 0.4056, 0.7238], ["Sr", 0.0155, 0.3519, 0.9381], ["Dy", 0.0184, 0.2875, 0.81], ["O", 0.137, 0.7109, 0.7403], ["Sr", 0.5826, 0.8243, 0.8172], ["O", 0.6732, 0.3409, 0.5954], ["O", 0.0242, 0.1671, 0.9081], ["O", 0.4687, 0.8775, 0.7792], ["O", 0.8457, 0.6627, 0.5955], ["Sr", 0.5577, 0.1854, 0.9372], ["Sr", 0.2239, 0.7561, 0.8011], ["O", 0.3577, 0.0955, 0.8985], ["Dy", 0.6778, 0.6486, 0.8738], ["O", 0.2198, 0.4959, 0.6559], ["Sr", 0.3417, 0.8307, 0.6268], ["Sr", 0.6123, 0.1556, 0.7937], ["Dy", 0.8144, 0.6036, 0.6807], ["O", 0.7269, 0.7732, 0.7843], ["O", 0.7716, 0.5214, 0.8614], ["Sr", 0.474, 0.2779, 0.6263], ["O", 0.1604, 0.7971, 0.5933], ["O", 0.2348, 0.1529, 0.6519], ["O", 0.3058, 0.1369, 0.5942], ["Sr", 0.864, 0.2699, 0.6951], ["O", 0.4589, 0.4997, 0.8607], ["O", 0.334, 0.6589, 0.9665], ["O", 0.177, 0.3249, 0.9647], ["O", 0.8656, 0.8144, 0.6536], ["Sr", 0.0504, 0.2073, 0.6348], ["Sr", 0.9108, 0.4575, 0.7518], ["O", 0.9738, 0.9774, 0.9655], ["O", 0.3858, 0.43, 0.7327], ["Sr", 0.8031, 0.9881, 0.9346], ["O", 0.0271, 0.0728, 0.7637], ["O", 0.0956, 0.1535, 0.8293], ["O", 0.6531, 0.814, 0.967], ["O", 0.1728, 0.3508, 0.5947], ["O", 0.9113, 0.4873, 0.6642], ["Dy", 0.1525, 0.2376, 0.7317], ["Sr", 0.4601, 0.9654, 0.8759], ["O", 0.5059, 0.4982, 0.5958], ["O", 0.3598, 0.7718, 0.8411], ["Sr", 0.6452, 0.6025, 0.7462], ["Dy", 0.3423, 0.5291, 0.6192], ["Sr", 0.6969, 0.9616, 0.7528], ["O", 0.3662, 0.1705, 0.9666], ["O", 0.7344, 0.4776, 0.7168], ["Dy", 0.753, 0.3099, 0.8626], ["Dy", 0.1575, 0.0015, 0.6849], ["O", 0.0243, 0.8101, 0.7916], ["Sr", 0.7862, 0.6035, 0.8116], ["O", 0.9588, 0.3398, 0.8479], ["O", 0.9973, 0.5275, 0.965], ["Sr", 0.1419, 0.6232, 0.6872], ["Sr", 0.9112, 0.0948, 0.8672], ["O", 0.0207, 0.1089, 0.6978], ["O", 0.805, 0.0919, 0.8029], ["O", 0.5009, 0.0034, 0.5951], ["Sr", 0.5308, 0.2597, 0.733], ["O", 0.9472, 0.8133, 0.7087], ["O", 0.7089, 0.1469, 0.8932], ["Sr", 0.8274, 0.6316, 0.9527], ["O", 0.8267, 0.1708, 0.9646], ["O", 0.6298, 0.7744, 0.7137], ["Dy", 0.4964, 0.6502, 0.94], ["O", 0.7058, 0.7062, 0.9163], ["O", 0.8024, 0.0858, 0.6628], ["Dy", 0.6908, 0.6846, 0.6232], ["O", 0.3178, 0.6652, 0.5923], ["O", 0.1276, 0.8329, 0.9671], ["O", 0.6873, 0.4112, 0.7787], ["O", 0.6115, 0.5104, 0.6561], ["Sr", 0.277, 0.5633, 0.8676], ["O", 0.9811, 0.0195, 0.5953], ["O", 0.8578, 0.2127, 0.5947]]}, "definitions": "The barrier for holes is the channel's valence edge less the insulator's, and that for electrons is the insulator's conduction edge less the channel's. By our own rule, the glass's valence edge passes over one filled level for every 20 anions, which in oxides usually puts it 0.2 to 0.7 eV under the highest, and with nitrogen can put it further. Its conduction edge passes over up to as many empty levels that are spread over fewer than ten atoms.", "run_times": ["r²SCAN and HSE06 on the channel's crystal in our DFT code (8 atoms): 8 s on 16 vCPUs (Intel Xeon).", "melt, quench and vibrations of the glass with PET-MAD, 6 runs (99 atoms): 1,023 to 1,718 s each on 4 vCPUs (AMD EPYC, Intel Xeon).", "r²SCAN relaxation of the glass in our DFT code, 6 runs (99 atoms): 193 to 732 s each on 16 vCPUs (Intel Xeon).", "levels of the glass in our DFT code, once with HSE06 and twice with dielectric-dependent PBE0, 6 runs (99 atoms): 386 to 774 s each on 16 vCPUs (Intel Xeon).", "melt and quench of the insulator on the channel with PET-MAD, 10 runs (266 atoms): 565 to 1,696 s each on 16 vCPUs (AMD EPYC, Intel Xeon).", "r²SCAN relaxation of the stack in our DFT code, 10 runs (362 atoms): 234 to 939 s each on 16 vCPUs (AMD EPYC, Intel Xeon)."]}